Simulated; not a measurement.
{"formula": "Rb3Tl(SeO4)2", "space_group": "P-3m1", "property": "effective masses", "method": {"name": "r²SCAN without spin–orbit coupling or phonons, as the bare bands' conductivity masses, averaged over each edge's carriers at 300 K", "program": "The DFT code and BoltzTraP2 26.3.1", "known_error": "Without spin–orbit coupling, masses in compounds of Tl, Pb, Bi, Po or At can be far off, and in our tests on two lead chalcogenides were about four times the measured ones or more."}, "notes": ["A carrier's mass is the harmonic mean over directions.", "The distance to the next band is the least at one k-point, among the states within 0.1 eV of the edge.", "Spin–orbit coupling on its heavy atoms can change the masses markedly.", "The remaining notes are on the crystal's structure and ground state.", "The gap in r²SCAN is typically 20 to 30% too narrow, by our tests.", "With spin–orbit coupling a gap in r²SCAN is usually too narrow, so it needn't be nearer the real one than the gap without."], "values": {"electron_mass_mₑ": 0.58, "electron_masses_by_direction_mₑ": {"in the ab plane": 0.47, "along c": 1.0}, "electron_density_of_states_mass_mₑ": 0.6, "effective_density_of_conduction_states_at_300_K_per_cm3": 1.2e+19, "conduction_bottom_at": "A", "distance_to_the_next_conduction_band_eV": 1.35, "hole_mass_mₑ": 2.9, "hole_masses_by_direction_mₑ": {"in the ab plane": 2.2, "along c": 7.4}, "hole_density_of_states_mass_mₑ": 4.1, "effective_density_of_valence_states_at_300_K_per_cm3": 2.1e+20, "valence_top_at": "H", "distance_to_the_next_valence_band_eV": 0.41}, "structure": {"cell": {"a": 6.24, "c": 8.054}, "sites": [["Rb", "1a", 0, 0, 0], ["Rb", "2d", "1/3", "2/3", 0.33], ["Tl", "1b", 0, 0, 0.5], ["Se", "2d", "1/3", "2/3", 0.7926], ["O", "2d", "1/3", "2/3", 0.9951], ["O", "6i", 0.1902, 0.8098, 0.7182]], "relaxed_in": "r²SCAN", "starting_structure": "a calculated one from the Alexandria database"}, "ground_state": {"method": "r²SCAN", "program": "dft", "energy_above_hull_meV_per_atom": 19, "magnetic_order": "none"}, "run_times": {"this_property": ["r²SCAN single point with band energies (14 atoms, 36 k-points, bands at 31 k-points): 18 s on 4 vCPUs (Intel Xeon).", "r²SCAN single point with band energies, 4 runs (14 atoms, 36 k-points): from 4 s (bands at 61 k-points) to 17 s (bands at 202 k-points) on 16 vCPUs, summing to 46 s.", "BoltzTraP2, band interpolation and Boltzmann transport (14 atoms, 2 bands, 254 irreducible k-points): 4 s on 4 vCPUs (Intel Xeon).", "Together these used 14 vCPU-minutes."]}}